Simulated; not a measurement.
{"formula": "MgNiCo5O12", "space_group": "P1", "property": "Bader charges", "method": {"name": "r²SCAN+U+rVV10 (U = 2.4 eV on Ni and 2.3 eV on Co), with Bader's analysis of the density", "program": "our DFT code", "known_error": "In our tests on over 100 crystals, our DFT code's and VASP's mean charges of an element differed by 0.01 e in the median, and by about 0.3 e at most, in perchlorates, where our DFT code's match a calculation with all the electrons."}, "notes": ["Sites are numbered by element in the order of the structure's list, and are given only where an element's atoms differ by 0.05 e or more.", "A Bader charge is not an oxidation state: in a salt it's usually smaller, and in an alloy it also counts how the atoms share the space.", "Our own script averages the atoms' charges, and gives any maximum of the density on a bond between two like atoms of a non-metal or metalloid to those atoms.", "The remaining notes are on the crystal's structure and ground state.", "In our tests on oxides, the gap in r²SCAN with a U missed measured ones by 0.5 eV on average, and was about as often too wide as too narrow.", "r²SCAN+U+rVV10 can choose the wrong magnetic order, or give one to a crystal that really has none.", "With a U, an order of the d orbitals can distort a crystal far more than it really does."], "caution": "The crystal's structure or ground state is in some doubt; see the notes after the results.", "structure": {"cell": {"a": 4.819, "b": 4.824, "c": 9.338, "alpha": 85.04, "beta": 80.08, "gamma": 60.05}, "sites": [["Mg", "1a", 0, 0, 0], ["Ni", "1a", 0.5764, 0.003, 0.2605], ["Co", "1a", 0.0924, 0.001, 0.7185], ["Co", "1a", 0.2452, 0.6684, 0.2618], ["Co", "1a", 0.4188, 0.3349, 0.7382], ["Co", "1a", 0.7535, 0.6678, 0.7365], ["Co", "1a", 0.9096, 0.3388, 0.2649], ["O", "1a", 0.0484, 0.3198, 0.8419], ["O", "1a", 0.119, 0.6593, 0.6313], ["O", "1a", 0.2117, 0.3322, 0.3627], ["O", "1a", 0.2709, 0.0078, 0.1528], ["O", "1a", 0.3699, 0.6847, 0.842], ["O", "1a", 0.4642, 0.9987, 0.6328], ["O", "1a", 0.547, 0.6714, 0.3627], ["O", "1a", 0.6261, 0.3247, 0.152], ["O", "1a", 0.7356, 0.9981, 0.8423], ["O", "1a", 0.7798, 0.3465, 0.6322], ["O", "1a", 0.8717, 0.006, 0.3628], ["O", "1a", 0.9435, 0.6799, 0.1522]], "relaxed_in": "r²SCAN+U+rVV10 (U = 2.4 eV on Ni and 2.3 eV on Co)", "starting_structure": "a calculated one from the Materials Project"}, "values": {"mean_charges_e": {"Mg": 1.77, "Ni": 1.53, "Co": 1.6, "O": -0.94}, "charges_of_unlike_sites_e": {"Co1": 1.63, "Co2": 1.51, "Co3": 1.53, "Co4": 1.68, "Co5": 1.66, "O1": -1.06, "O2": -0.84, "O3": -0.82, "O4": -1.06, "O5": -1.07, "O6": -0.84, "O7": -0.82, "O8": -1.05, "O9": -1.07, "O10": -0.84, "O11": -0.79, "O12": -1.05}, "mean_basin_volumes_Å3": {"Mg": 4.8, "Ni": 6.6, "Co": 6.8, "O": 11.6}}, "ground_state": {"method": "r²SCAN+U+rVV10", "program": "our DFT code", "energy_above_hull_meV_per_atom": 139, "magnetic_order": "antiferromagnetic"}, "notes_on_the_results": {"notes": ["The remaining notes are on the crystal's structure and ground state.", "The crystal's structure is within 0.1 Å of space group Cm.", "The crystal's relaxation began in space group Cm with 19 atoms in the primitive cell, and didn't keep that symmetry."]}, "run_times": {"this_property": ["Our DFT code, r²SCAN+U+rVV10 single point with Bader charges (38 atoms, 112 k-points, spin-polarised): 4.5 min on 16 vCPUs (AMD EPYC)."]}}